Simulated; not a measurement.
{"formula": "Nb6RhPd", "space_group": "Pm-3", "property": "electric field gradients and quadrupole couplings", "method": {"name": "r²SCAN", "program": "dft", "known_error": "In our tests on 74 crystals, 83 quadrupole couplings of various elements lay typically 10% from the measured ones, and within 25% four times in five, though small ones can be far off."}, "notes": ["The gradients are for atoms at rest. Vzz is the tensor's principal value of largest size. A coupling is the size of eQVzz/h, for the isotope's tabulated quadrupole moment Q (Stone, IAEA, INDC(NDS)-0833, 2021)."], "values": {"sites": {"Nb": {"Vzz_1e21_V_per_m2": 9.73, "asymmetry": 0.26, "Vzz_axis": "along ⟨100⟩ (towards a neighbouring Nb)", "isotope": "93Nb", "quadrupole_coupling_size_MHz": 75.3, "highest_NQR_line_MHz": 12.5}, "Rh": {"Vzz_1e21_V_per_m2": 0.0}, "Pd": {"Vzz_1e21_V_per_m2": 0.0}}}, "structure": {"cell": {"a": 5.16}, "sites": [["Nb", "6f", 0.2482, 0, 0.5], ["Rh", "1a", 0, 0, 0], ["Pd", "1b", 0.5, 0.5, 0.5]], "relaxed_in": "r²SCAN", "starting_structure": "a calculated one from the Materials Project"}, "ground_state": {"method": "r²SCAN", "program": "dft", "energy_above_hull_meV_per_atom": 14, "magnetic_order": "none"}, "notes_on_the_results": {"notes": ["By Löwdin's projections, Nb's d orbitals hold 4.29 electrons, and dxy + dx²−y² − (dxz + dyz)/2 − dz² is −0.38, with z along the axis of Vzz. These counts move charge from anions to cations, so they compare only between sites with like neighbours, and to about 0.03 electron. A positive imbalance makes Vzz more positive, but uneven p orbitals, which aren't counted, often outweigh it."]}, "run_times": {"this_property": ["r²SCAN single point with electric field gradients (8 atoms, 2,662 k-points): 9 s on 16 vCPUs (AMD EPYC).", "r²SCAN single point with electric field gradients (8 atoms, 1,372 k-points): 17 s on 4 vCPUs (AMD EPYC).", "r²SCAN single point (8 atoms, 686 k-points): 13 s on 4 vCPUs (AMD EPYC).", "Together these used 4.4 vCPU-minutes."]}}